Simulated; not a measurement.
{"formula": "ZnGe12Si16P3", "space_group": "P1", "property": "Bader charges", "method": {"name": "r²SCAN, with Bader's analysis of the density", "program": "our DFT code", "known_error": "In our tests on over 100 crystals, our DFT code's and VASP's mean charges of an element differed by 0.01 e in the median, and by about 0.3 e at most, in perchlorates, where our DFT code's match a calculation with all the electrons."}, "notes": ["Sites are numbered by element in the order of the structure's list, and are given only where an element's atoms differ by 0.05 e or more.", "A Bader charge is not an oxidation state: in a salt it's usually smaller, and in an alloy it also counts how the atoms share the space.", "Our own script averages the atoms' charges, and gives any maximum of the density on a bond between two like atoms of a non-metal or metalloid to those atoms.", "Electrons between the atoms, as in an electride, count as an atom's unless the density has a maximum there."], "values": {"mean_charges_e": {"Zn": 0.4, "Ge": -0.14, "Si": 0.25, "P": -0.9}, "charges_of_unlike_sites_e": {"Ge1": -0.16, "Ge2": -0.26, "Ge3": -0.2, "Ge4": -0.27, "Ge5": -0.1, "Ge6": 0.18, "Ge7": -0.07, "Ge8": -0.28, "Ge9": 0.08, "Ge10": -0.17, "Ge11": -0.34, "Ge12": -0.14, "Si1": 0.42, "Si2": 0.15, "Si3": 0.19, "Si4": 0.27, "Si5": 0.46, "Si6": 0.1, "Si7": 0.13, "Si8": 0.08, "Si9": 0.19, "Si10": 0.26, "Si11": 0.28, "Si12": 0.53, "Si13": 0.09, "Si14": 0.44, "Si15": 0.27, "Si16": 0.19, "P1": -1.22, "P2": -0.7, "P3": -0.79}, "mean_basin_volumes_Å3": {"Zn": 16.0, "Ge": 22.4, "Si": 19.3, "P": 24.7}}, "structure": {"cell": {"a": 6.724, "b": 10.305, "c": 10.32, "alpha": 94.66, "beta": 108.6, "gamma": 96.38}, "sites": [["Zn", "1a", 0.0025, 0.0011, 0.001], ["Ge", "1a", 0.0326, 0.2774, 0.6685], ["Ge", "1a", 0.0615, 0.7015, 0.5637], ["Ge", "1a", 0.1136, 0.3947, 0.1203], ["Ge", "1a", 0.1662, 0.6518, 0.8029], ["Ge", "1a", 0.2216, 0.3396, 0.3557], ["Ge", "1a", 0.3605, 0.1293, 0.3768], ["Ge", "1a", 0.477, 0.084, 0.6158], ["Ge", "1a", 0.4978, 0.5124, 0.5037], ["Ge", "1a", 0.5571, 0.1971, 0.0547], ["Ge", "1a", 0.6666, 0.1469, 0.2937], ["Ge", "1a", 0.6785, 0.5747, 0.187], ["Ge", "1a", 0.8666, 0.2068, 0.9817], ["Si", "1a", 0.2461, 0.7663, 0.252], ["Si", "1a", 0.3099, 0.4471, 0.8139], ["Si", "1a", 0.3584, 0.7171, 0.4815], ["Si", "1a", 0.4113, 0.4006, 0.0425], ["Si", "1a", 0.4437, 0.8251, 0.9386], ["Si", "1a", 0.5409, 0.7831, 0.1712], ["Si", "1a", 0.6044, 0.462, 0.7371], ["Si", "1a", 0.6211, 0.8806, 0.6302], ["Si", "1a", 0.7341, 0.8359, 0.8599], ["Si", "1a", 0.7382, 0.2618, 0.7538], ["Si", "1a", 0.7926, 0.5275, 0.4219], ["Si", "1a", 0.8184, 0.9458, 0.3169], ["Si", "1a", 0.8603, 0.6341, 0.8752], ["Si", "1a", 0.9163, 0.9054, 0.5502], ["Si", "1a", 0.9251, 0.3257, 0.4349], ["Si", "1a", 0.9787, 0.5994, 0.1086], ["P", "1a", 0.1017, 0.9585, 0.2356], ["P", "1a", 0.1762, 0.0704, 0.6938], ["P", "1a", 0.3008, 0.0164, 0.9264]], "relaxed_in": "r²SCAN", "starting_structure": "a calculated one from the Open Quantum Materials Database"}, "ground_state": {"method": "r²SCAN", "program": "our DFT code", "energy_above_hull_meV_per_atom": 80, "magnetic_order": "none"}, "notes_on_the_results": {"notes": ["The remaining notes are on the crystal's structure and ground state.", "The ground state's Fermi level lies about 0.4 eV above a gap of about 0.4 eV, with 1 electron between them for every 32 atoms."]}, "run_times": {"this_property": ["Our DFT code, r²SCAN single point with Bader charges (32 atoms, 144 k-points): 2.8 min on 16 vCPUs (Intel Xeon)."]}}